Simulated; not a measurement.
{"formula": "PdSi3P4", "space_group": "I-42m", "property": "relaxed structure and formation energy", "method": {"name": "r²SCAN", "program": "dft", "known_error": "On compounds other than oxides and halides in our tests, it missed measured formation enthalpies by 0.06 eV per atom and volumes by 1.6% on average. Its competing phases and elements may have used one too. Put on one zero, their energies agreed within 0.13 meV per atom in nine of ten, but about one magnetic run in fifty ended in another state."}, "notes": ["A learned potential took the relaxation's first steps, and DFT finished it. No distortion of lower symmetry was looked for, except any that an order of spins or orbitals brings, so the crystal may be unstable against one.", "The hull is built from a list of measured and predicted phases of these elements, in the same method. Most of those were relaxed by a learned potential and then loosely by DFT, which in a few left the potential's cell as it was.", "In our tests the cohesive energies of 22 transition metals missed by 0.4 eV per atom on average, and a compound carries its elements' errors in proportion.", "A label such as Si1 counts that element's sites, in the structure's order.", "The formation energy is relative to fcc Pd (ferromagnetic in r²SCAN, unlike the real metal; the moments lower that metal by about 10 meV per Pd atom), diamond Si and black P (measured enthalpies usually start from red P or else from white P, which lies higher).", "Our list of phases has no other structure of this formula, so none was compared."], "caution": "Some of these results are doubtful; see the notes after them.", "values": {"formation_energy_eV_per_atom": -0.251, "energy_above_hull_meV_per_atom": 39, "cohesive_energy_eV_per_atom": 4.21, "band_gap_eV": 0.46, "gap_is_direct": false, "least_direct_gap_eV": 0.82, "density_g_per_cm3": 3.58, "volume_Å3_per_atom": 18.26, "magnetic_order": "none", "dimensions_of_bonding": 3, "is_polar": false, "nearest_neighbours_Å": {"Si–P": 2.25, "Pd–P": 2.3}, "neighbours": {"Pd": "4 P at 2.30 Å [PdP₄ tetrahedron]", "Si1": "4 P at 2.25 Å [SiP₄ tetrahedron]", "Si2": "4 P at 2.29 Å [SiP₄ tetrahedron]", "P": "3 Si (1 at 2.25 and 2 at 2.29 Å) and 1 Pd at 2.30 Å"}, "shortest_distances_of_other_pairs_Å": {"Pd–Si": 3.72, "Si–Si": 3.72}, "lowest_mixture_of_other_formulas": [{"formula": "SiP", "space_group": "Cmc2_1", "share_of_atoms": 0.7, "formation_energy_eV_per_atom": -0.182, "structure_is_from": "the Materials Project"}, {"formula": "PdP2", "space_group": "C2/c", "share_of_atoms": 0.225, "formation_energy_eV_per_atom": -0.497, "structure_is_from": "the Materials Project"}, {"formula": "Pd2Si", "space_group": "P-62m", "share_of_atoms": 0.075, "formation_energy_eV_per_atom": -0.683, "structure_is_from": "the Materials Project"}], "energy_above_that_mixture_meV_per_atom": 39}, "structure": {"cell": {"a": 5.265, "c": 10.539}, "sites": [["Pd", "2a", 0, 0, 0], ["Si", "2b", 0, 0, 0.5], ["Si", "4d", 0, 0.5, 0.25], ["P", "8i", 0.2454, 0.2454, 0.3759]], "relaxed_in": "r²SCAN", "before_relaxation": {"source": "a calculated one from the Alexandria database", "space_group": "I-42m", "cell": {"a": 5.3, "c": 10.595}, "sites": [["Pd", "2a", 0, 0, 0], ["Si", "2b", 0, 0, 0.5], ["Si", "4d", 0, 0.5, 0.25], ["P", "8i", 0.2454, 0.2454, 0.376]]}}, "notes_on_the_results": {"notes": ["With a gap as narrow as this crystal's, r²SCAN can put the wrong valley lowest, as it does in Ge.", "Through its 4 P, Pd shares corners with 12 Si. Through its 4 P, each Si shares corners with 4 Pd and 8 Si (Si–P–Si 109 to 110°).", "The relaxed crystal is itself among the listed phases, one built by analogy with a form of NiSi₃P₄.", "No moments survive from a start with parallel spins.", "The band gap is indirect, from Γ to the zone-boundary point k = (0, 0, 1). The least direct gap lies at a point near k = (0.13, 0.13, 0). Here k is in the reciprocal axes of the conventional cell.", "In r²SCAN, a gap as narrow as this crystal's is often half the real one, or less."]}, "run_times": {"relaxation_and_ground_state": ["The learned potential PET-MAD, first guess at the structure, which DFT may not use (8 atoms): 11 s on 4 vCPUs (AMD EPYC).", "r²SCAN single point, 3 runs (8 atoms): from 9 s (256 k-points) to 10 s (75 k-points, spin-polarised) on 4 vCPUs (AMD EPYC), summing to 28 s.", "r²SCAN relaxation (8 atoms, 147 k-points, 4 steps): 11 s on 4 vCPUs (AMD EPYC).", "r²SCAN single point with band energies, 2 runs (8 atoms, 147 k-points): 8 s (bands at 23 k-points) and 16 s (bands at 91 k-points) on 4 vCPUs (AMD EPYC).", "Together these used 4.9 vCPU-minutes."]}}